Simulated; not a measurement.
{"formula": "CsMnIn2Br5", "space_group": "I4/mcm", "property": "magnetocrystalline anisotropy and orbital moments", "method": {"name": "r²SCAN with spin–orbit coupling, in the projected form, by second variation", "program": "dft", "known_error": "On insulators with first-row d³ or high-spin d⁵ ions in our tests, it missed the measured anisotropy by up to 0.35 meV per magnetic atom. On eight of those in the DFT code, second variation missed by up to 0.13 meV, which was half of that crystal's measured value, and gave the wrong sign for one with a tiny anisotropy. r²SCAN has no unique form for spins that can tilt. On 60 random magnets with small cells, in the DFT code but with older PAW data and coarser k-meshes, the spin–orbit part in its multicollinear form, which we trust less, differed from the projected form's by a median of 21%, and had the other sign for 6. In the projected form, second variation came within 10% of self-consistent runs for 56 of the 58 of those that had both."}, "notes": ["The anisotropy is for 0 K, and includes the dipolar energy. We haven't tested the orbital moments against measurements.", "An element's sites are numbered as they come in the structure.", "The remaining notes are on the crystal's structure and ground state.", "In our tests on five chlorides and bromides, the gap in r²SCAN with a U was up to 1.5 eV too narrow.", "r²SCAN+U+rVV10 can choose the wrong magnetic order, or give one to a crystal that really has none."], "caution": "Some of these results are doubtful; see the notes after them.", "structure": {"cell": {"a": 8.752, "c": 15.498}, "sites": [["Cs", "4a", 0, 0, 0.25], ["Mn", "4b", 0, 0.5, 0.25], ["In", "8h", 0.1576, 0.6576, 0], ["Br", "4c", 0, 0, 0], ["Br", "16l", 0.1568, 0.6568, 0.3524]], "relaxed_in": "r²SCAN+U+rVV10 (U = 1.7 eV on Mn)", "starting_structure": "a calculated one from the Alexandria database"}, "values": {"anisotropy_constant_MJ_per_m3": -0.053, "anisotropy_energy_meV_per_magnetic_atom": -0.098, "easy_plane_at_right_angles_to": "c", "direction_is_clear_of_the_known_error": false, "orbital_moments_μB": {"spins along c": {"Mn": 0.012}, "spins along a": {"Mn": 0.016}}}, "ground_state": {"method": "r²SCAN+U+rVV10", "program": "dft", "energy_above_hull_meV_per_atom": 42, "magnetic_order": "antiferromagnetic"}, "notes_on_the_results": {"notes": ["In the calculated order, spins are opposed in all of the Mn–Mn pairs at 6.19 Å and in all at 7.75 Å. The real crystal's pattern can be another.", "Spin–orbit coupling is added to the collinear state by second variation. In r²SCAN the spin moments within atomic spheres are Mn ±4.34, Br2 ±0.03 μB. This calculation leaves out the U, so its moments and gap differ from the ground state's. Without spin–orbit coupling, and on a rough k-mesh, the gap is about 2.6 eV.", "The spins come out lying in the plane at right angles to c. Along c they cost 0.098 meV per magnetic atom more, so K = −0.053 MJ/m³. In our tests on insulators semilocal functionals have missed by as much as this K, so which direction is easiest is in some doubt.", "In meV per magnetic atom, the energy along a less that along c is made of −0.106 from spin–orbit coupling in second variation and +0.008 from the dipolar fields between the atoms (without a sample's shape). Half the change in each element's spin–orbit energy is Cs +0.000, Mn −0.041, In +0.002, Br −0.065. That splits what two elements cause together equally between them, and would add up to the first part if second order were exact.", "Orbital moments are means over a site's atoms, projected on orthogonalised (Löwdin) atomic orbitals, in second variation, and positive where parallel to the atom's spin.", "The dipolar part is summed over the spin density of the run without spin–orbit coupling. It leaves out each atom's field on itself, taking an atom to be all the points that lie nearest to it. With touching spheres as the atoms, it would be +0.005 meV per magnetic atom, in place of +0.008.", "In its projected form, r²SCAN sees the spin density only along the direction that is being tested, so a tilt of the spins away from that direction has no exchange field.", "The finest k-mesh has 128 points, with a smearing of 0.05 eV. The directions are compared by their free energies at that smearing. The PAW data and the cutoff, of 528 eV, are the defaults of the DFT code."]}, "run_times": {"this_property": ["r²SCAN single point (18 atoms, 16 k-points, spin-polarised): 13 s on 8 vCPUs (Intel Xeon).", "NumPy and SciPy, dipolar sum over the spin density: 17 s on 8 vCPUs (Intel Xeon).", "r²SCAN single point with force-theorem magnetic anisotropy, continued from the converged state, 2 runs (18 atoms, 16 k-points, spin-polarised): 33 s and 82 s (128-point k-mesh for the non-self-consistent bands) on 8 vCPUs (Intel Xeon).", "Together these used 19 vCPU-minutes."]}}